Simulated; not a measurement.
{"formula": "LiTlThCl6", "space_group": "P-31c", "property": "band gap", "method": {"name": "HSE06, without phonons or spin–orbit coupling, but for the values that name the coupling", "program": "dft", "known_error": "In our tests on ten halides of Tl or Pb, HSE06 without spin–orbit coupling missed the measured gap by 0.3 eV on average, either way."}, "notes": ["The change that spin–orbit coupling makes to the gap is from HSE06 made self-consistent with it.", "In our tests on five halides of Tl or Pb, HSE06's gap with the coupling was 0.4 to 1.0 eV narrower than the measured one."], "structure": {"cell": {"a": 6.832, "c": 13.502}, "sites": [["Li", "2c", "1/3", "2/3", 0.25], ["Tl", "2b", 0, 0, 0], ["Th", "2d", "2/3", "1/3", 0.25], ["Cl", "12i", 0.0123, 0.3782, 0.1378]], "relaxed_in": "r²SCAN+rVV10", "starting_structure": "a calculated one from the Alexandria database"}, "values": {"band_gap_eV": 5.21, "gap_type": "indirect", "valence_top_at": "Γ", "conduction_bottom_at": "M", "least_direct_gap_eV": 5.42, "least_direct_gap_at": "Γ", "band_gap_with_spin_orbit_eV": 4.99, "least_direct_gap_with_spin_orbit_eV": 5.03}, "ground_state": {"method": "r²SCAN+rVV10", "program": "dft", "energy_above_hull_meV_per_atom": 64, "band_gap_eV": 4.26, "band_gap_with_spin_orbit_eV": 4.11, "magnetic_order": "none"}, "run_times": {"this_property": ["HSE06 single point with band energies (18 atoms, 12 k-points, bands at 3 k-points): 30 s on 16 vCPUs (Intel Xeon).", "HSE06 single point (18 atoms, 12 k-points): 9 s on 16 vCPUs (AMD EPYC).", "HSE06+SOC single point (18 atoms, 12 k-points): 3.0 min on 16 vCPUs (Intel Xeon).", "Together these used 59 vCPU-minutes."]}}